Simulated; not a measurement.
{"series": "Wet etching by peracetic acid, as an oxidant, with 3 further water molecules: Ge–SiH₃, with H or F on the centre", "what_changes": "the number of F groups on the centre", "about": "These values are gathered from the members' own records, and the series may have further members that aren't given here. A pair of members is compared in the methods that have both. The methods disagree on it if two put it in opposite orders, each by more than any stated margin, and it's otherwise too close to tell if one is within that margin. Signs are counted likewise. A percentage is null where the mean size is within the margin. Agreement between methods doesn't show that they're right.", "quantities": [{"quantity": "the free-energy barrier at 25 °C, in kJ/mol, as the largest rise from the separate reactants, their complex or an intermediate", "methods_and_checks": ["Each cluster is a free molecule, whose name gives the bond that breaks after a dash, or as atoms 1 and 2 of its SMILES, and one step's rate isn't a film's etch rate. The functionals' values are def2-TZVPD single points by PySCF 2.15.1, in SMD water unless another continuum is named, on B3LYP-D4's structures, which a learned potential proposed, and with B3LYP-D4's vibrations. Any CCSD(T) is Psi4 1.11's DLPNO, with MP2's correction to the basis limit and ωB97M-V's solvation. The separate reactants are the cluster alone, and the etchant with its waters, each at 1 mol/L but for water, which is pure. Every method's barrier is along the path whose top is the lowest found by ωB97M-V, though it may start from a minimum beside that path, and every method's highest free energy is on that same path, which needn't be the lowest by the other methods. These calculations missed their check against measurements. ωB97M-V's barriers are 13 kJ/mol (17%) off on average for molecules in water, and order 49 of 53 clearly different pairs rightly, but its differences are about as far off as the measured ones are large. Against films' etch rates it's 27 kJ/mol (30%) off for Si, Ge and their compounds, and 44 (54%) too low for metals' oxides. It orders only 24 of 35 clear pairs of films rightly, and wrongly makes nitride faster than silica in dilute HF, and Ge slower than Si in H₂O₂.", "In our oxidations by peroxides, ωB97M-V is on average 14 kJ/mol (about 12% of the barrier) above CCSD(T) at 100 highest saddles whose O–O is over 1.7 Å, by up to 49, but on average level with it at 292 shorter ones. So a barrier with a long O–O is probably too high, and its choice between two mechanisms with unlike O–O lengths is unreliable.", "The products' complex is the lowest oxidised form that was found, which may lie further steps beyond the last saddle."], "members": [{"member": "GeH₃–SiH₃", "note": "Oxidation in one step.", "ωB97M-V": 113.8, "PBE0-D3(BJ)": 100.3, "r²SCAN-D4": 72.4, "LC-ωPBE-D3(BJ)": 131.8, "ωB97M-V in C-PCM": 129.2}, {"member": "GeH₂F–SiH₃", "note": "Oxidation in several steps.", "ωB97M-V": 91.7, "PBE0-D3(BJ)": 83.9, "r²SCAN-D4": 77.4, "LC-ωPBE-D3(BJ)": 112.2, "ωB97M-V in C-PCM": 95.3}, {"member": "GeHF₂–SiH₃", "note": "Oxidation in several steps.", "ωB97M-V": 78.9, "PBE0-D3(BJ)": 76.3, "r²SCAN-D4": 59.2, "LC-ωPBE-D3(BJ)": 91.8, "ωB97M-V in C-PCM": 86.9}, {"member": "GeF₃–SiH₃", "note": "Oxidation in several steps.", "ωB97M-V": 77.9, "PBE0-D3(BJ)": 53.7, "r²SCAN-D4": 30.2, "LC-ωPBE-D3(BJ)": 87.4, "ωB97M-V in C-PCM": 80.1}], "agreement": {"margin": 4.0, "all methods": {"on_each_member's_sign": {"agree": 4, "disagree": 0}, "on_each_pair's_order": {"agree": 4, "disagree": 1, "too_close_to_tell": 1}}, "PBE0-D3(BJ) against ωB97M-V": {"on_each_member's_sign": {"agree": 4, "disagree": 0}, "on_each_pair's_order": {"agree": 5, "disagree": 0, "too_close_to_tell": 1}, "mean_difference": -12.0, "mean_absolute_difference_as_percent_of_the_mean_size": 13.3, "mean_absolute_difference_in_changes_between_members_as_percent_of_their_mean_size": 58.5}, "r²SCAN-D4 against ωB97M-V": {"on_each_member's_sign": {"agree": 4, "disagree": 0}, "on_each_pair's_order": {"agree": 4, "disagree": 1, "too_close_to_tell": 1}, "mean_difference": -30.8, "mean_absolute_difference_as_percent_of_the_mean_size": 34.0, "mean_absolute_difference_in_changes_between_members_as_percent_of_their_mean_size": 101.2}, "LC-ωPBE-D3(BJ) against ωB97M-V": {"on_each_member's_sign": {"agree": 4, "disagree": 0}, "on_each_pair's_order": {"agree": 5, "disagree": 0, "too_close_to_tell": 1}, "mean_difference": 15.2, "mean_absolute_difference_as_percent_of_the_mean_size": 16.8, "mean_absolute_difference_in_changes_between_members_as_percent_of_their_mean_size": 31.6}, "ωB97M-V in C-PCM against ωB97M-V": {"on_each_member's_sign": {"agree": 4, "disagree": 0}, "on_each_pair's_order": {"agree": 5, "disagree": 0, "too_close_to_tell": 1}, "mean_difference": 7.3, "mean_absolute_difference_as_percent_of_the_mean_size": 8.1, "mean_absolute_difference_in_changes_between_members_as_percent_of_their_mean_size": 36.5}}}, {"quantity": "the path's highest free energy above the separate reactants at 25 °C, in kJ/mol", "methods_and_checks": ["Each cluster is a free molecule, whose name gives the bond that breaks after a dash, or as atoms 1 and 2 of its SMILES, and one step's rate isn't a film's etch rate. The functionals' values are def2-TZVPD single points by PySCF 2.15.1, in SMD water unless another continuum is named, on B3LYP-D4's structures, which a learned potential proposed, and with B3LYP-D4's vibrations. Any CCSD(T) is Psi4 1.11's DLPNO, with MP2's correction to the basis limit and ωB97M-V's solvation. The separate reactants are the cluster alone, and the etchant with its waters, each at 1 mol/L but for water, which is pure. Every method's barrier is along the path whose top is the lowest found by ωB97M-V, though it may start from a minimum beside that path, and every method's highest free energy is on that same path, which needn't be the lowest by the other methods. These calculations missed their check against measurements. ωB97M-V's barriers are 13 kJ/mol (17%) off on average for molecules in water, and order 49 of 53 clearly different pairs rightly, but its differences are about as far off as the measured ones are large. Against films' etch rates it's 27 kJ/mol (30%) off for Si, Ge and their compounds, and 44 (54%) too low for metals' oxides. It orders only 24 of 35 clear pairs of films rightly, and wrongly makes nitride faster than silica in dilute HF, and Ge slower than Si in H₂O₂.", "In our oxidations by peroxides, ωB97M-V is on average 14 kJ/mol (about 12% of the barrier) above CCSD(T) at 100 highest saddles whose O–O is over 1.7 Å, by up to 49, but on average level with it at 292 shorter ones. So a barrier with a long O–O is probably too high, and its choice between two mechanisms with unlike O–O lengths is unreliable.", "The products' complex is the lowest oxidised form that was found, which may lie further steps beyond the last saddle."], "members": [{"member": "GeH₃–SiH₃", "ωB97M-V": 113.8, "PBE0-D3(BJ)": 100.3, "r²SCAN-D4": 72.4, "LC-ωPBE-D3(BJ)": 131.8, "ωB97M-V in C-PCM": 129.2}, {"member": "GeH₂F–SiH₃", "ωB97M-V": 91.7, "PBE0-D3(BJ)": 83.9, "r²SCAN-D4": 77.4, "LC-ωPBE-D3(BJ)": 112.2, "ωB97M-V in C-PCM": 95.3}, {"member": "GeHF₂–SiH₃", "ωB97M-V": 78.9, "PBE0-D3(BJ)": 76.3, "r²SCAN-D4": 59.2, "LC-ωPBE-D3(BJ)": 91.8, "ωB97M-V in C-PCM": 86.9}, {"member": "GeF₃–SiH₃", "ωB97M-V": 28.6, "PBE0-D3(BJ)": 34.1, "r²SCAN-D4": 30.2, "LC-ωPBE-D3(BJ)": 57.3, "ωB97M-V in C-PCM": 32.3}], "agreement": {"margin": 4.0, "all methods": {"on_each_member's_sign": {"agree": 4, "disagree": 0}, "on_each_pair's_order": {"agree": 5, "disagree": 1}}, "PBE0-D3(BJ) against ωB97M-V": {"on_each_member's_sign": {"agree": 4, "disagree": 0}, "on_each_pair's_order": {"agree": 6, "disagree": 0}, "mean_difference": -4.6, "mean_absolute_difference_as_percent_of_the_mean_size": 9.4, "mean_absolute_difference_in_changes_between_members_as_percent_of_their_mean_size": 23.2}, "r²SCAN-D4 against ωB97M-V": {"on_each_member's_sign": {"agree": 4, "disagree": 0}, "on_each_pair's_order": {"agree": 5, "disagree": 1}, "mean_difference": -18.4, "mean_absolute_difference_as_percent_of_the_mean_size": 24.6, "mean_absolute_difference_in_changes_between_members_as_percent_of_their_mean_size": 50.1}, "LC-ωPBE-D3(BJ) against ωB97M-V": {"on_each_member's_sign": {"agree": 4, "disagree": 0}, "on_each_pair's_order": {"agree": 6, "disagree": 0}, "mean_difference": 20.0, "mean_absolute_difference_as_percent_of_the_mean_size": 25.6, "mean_absolute_difference_in_changes_between_members_as_percent_of_their_mean_size": 18.6}, "ωB97M-V in C-PCM against ωB97M-V": {"on_each_member's_sign": {"agree": 4, "disagree": 0}, "on_each_pair's_order": {"agree": 6, "disagree": 0}, "mean_difference": 7.67, "mean_absolute_difference_as_percent_of_the_mean_size": 9.8, "mean_absolute_difference_in_changes_between_members_as_percent_of_their_mean_size": 14.8}}}, {"quantity": "the free energy of the whole reaction with the neutral reagent, between separate molecules with no explicit water at 25 °C, in kJ/mol", "methods_and_checks": ["Each cluster is a free molecule, whose name gives the bond that breaks after a dash, or as atoms 1 and 2 of its SMILES, and one step's rate isn't a film's etch rate. The functionals' values are def2-TZVPD single points by PySCF 2.15.1, in SMD water unless another continuum is named, on B3LYP-D4's structures, which a learned potential proposed, and with B3LYP-D4's vibrations. Any CCSD(T) is Psi4 1.11's DLPNO, with MP2's correction to the basis limit and ωB97M-V's solvation. The separate reactants are the cluster alone, and the etchant with its waters, each at 1 mol/L but for water, which is pure.", "Against eight measured equilibria, ωB97M-V's net reactions are 28 kJ/mol (109%) too favourable for the four in which HF replaces a borate's OH, and 6 (47%) off on average for the rest."], "members": [{"member": "GeH₃–SiH₃", "ωB97M-V": -430.6, "PBE0-D3(BJ)": -406.8, "r²SCAN-D4": -410.4, "LC-ωPBE-D3(BJ)": -424.8, "CCSD(T)": -434.7, "ωB97M-V in C-PCM": -425.8}, {"member": "GeH₂F–SiH₃", "ωB97M-V": -450.1, "PBE0-D3(BJ)": -427.1, "r²SCAN-D4": -432.0, "LC-ωPBE-D3(BJ)": -445.0, "CCSD(T)": -456.2, "ωB97M-V in C-PCM": -445.5}, {"member": "GeHF₂–SiH₃", "ωB97M-V": -444.5, "PBE0-D3(BJ)": -422.7, "r²SCAN-D4": -428.3, "LC-ωPBE-D3(BJ)": -441.3, "CCSD(T)": -452.2, "ωB97M-V in C-PCM": -440.9}, {"member": "GeF₃–SiH₃", "ωB97M-V": -403.7, "PBE0-D3(BJ)": -385.4, "r²SCAN-D4": -390.5, "LC-ωPBE-D3(BJ)": -404.1, "CCSD(T)": -414.3, "ωB97M-V in C-PCM": -403.0}], "agreement": {"margin": 4.0, "all methods": {"on_each_member's_sign": {"agree": 4, "disagree": 0}, "on_each_pair's_order": {"agree": 5, "disagree": 0, "too_close_to_tell": 1}}, "PBE0-D3(BJ) against ωB97M-V": {"on_each_member's_sign": {"agree": 4, "disagree": 0}, "on_each_pair's_order": {"agree": 6, "disagree": 0}, "mean_difference": 21.7, "mean_absolute_difference_as_percent_of_the_mean_size": 5.0, "mean_absolute_difference_in_changes_between_members_as_percent_of_their_mean_size": 11.6}, "r²SCAN-D4 against ωB97M-V": {"on_each_member's_sign": {"agree": 4, "disagree": 0}, "on_each_pair's_order": {"agree": 5, "disagree": 0, "too_close_to_tell": 1}, "mean_difference": 16.9, "mean_absolute_difference_as_percent_of_the_mean_size": 3.9, "mean_absolute_difference_in_changes_between_members_as_percent_of_their_mean_size": 15.0}, "LC-ωPBE-D3(BJ) against ωB97M-V": {"on_each_member's_sign": {"agree": 4, "disagree": 0}, "on_each_pair's_order": {"agree": 5, "disagree": 0, "too_close_to_tell": 1}, "mean_difference": 3.42, "mean_absolute_difference_as_percent_of_the_mean_size": 0.8, "mean_absolute_difference_in_changes_between_members_as_percent_of_their_mean_size": 13.4}, "CCSD(T) against ωB97M-V": {"on_each_member's_sign": {"agree": 4, "disagree": 0}, "on_each_pair's_order": {"agree": 5, "disagree": 0, "too_close_to_tell": 1}, "mean_difference": -7.12, "mean_absolute_difference_as_percent_of_the_mean_size": 1.6, "mean_absolute_difference_in_changes_between_members_as_percent_of_their_mean_size": 13.8}, "ωB97M-V in C-PCM against ωB97M-V": {"on_each_member's_sign": {"agree": 4, "disagree": 0}, "on_each_pair's_order": {"agree": 6, "disagree": 0}, "mean_difference": 3.43, "mean_absolute_difference_as_percent_of_the_mean_size": 0.8, "mean_absolute_difference_in_changes_between_members_as_percent_of_their_mean_size": 8.7}}}]}